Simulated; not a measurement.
{"formula": "Zr6RhS2", "space_group": "Pnnm", "property": "relaxed structure and formation energy", "method": {"name": "r²SCAN", "program": "dft", "known_error": "On compounds other than oxides and halides in our tests, it missed measured formation enthalpies by 0.06 eV per atom and volumes by 1.6% on average. Its competing phases and elements may have used any of our builds. Put on one zero, their energies agreed within 0.13 meV per atom in nine of ten, but about one magnetic run in fifty ended in another state."}, "notes": ["A learned potential took the relaxation's first steps, and DFT finished it. No distortion of lower symmetry was looked for, except any that an order of spins or orbitals brings, so the crystal may be unstable against one.", "The hull is built from a list of measured and predicted phases of these elements, in the same method. Most of those were relaxed by a learned potential and then loosely by DFT, which in a few left the potential's cell as it was.", "In our tests the cohesive energies of 22 transition metals missed by 0.4 eV per atom on average, and a compound carries its elements' errors in proportion.", "The states at the Fermi level are averaged over about 0.1 eV.", "A label such as Zr1 counts that element's sites, in the structure's order.", "Our list of phases has no other structure of this formula, so none was compared."], "values": {"formation_energy_eV_per_atom": -1.036, "energy_above_hull_meV_per_atom": 2, "cohesive_energy_eV_per_atom": 6.09, "band_gap_eV": 0.0, "states_at_fermi_level_per_eV_per_atom": 0.71, "unenhanced_sommerfeld_coefficient_mJ_per_K2_per_mol_of_atoms": 1.66, "density_g_per_cm3": 6.77, "volume_Å3_per_atom": 19.46, "magnetic_order": "none", "dimensions_of_bonding": 3, "is_polar": false, "nearest_neighbours_Å": {"Zr–S": 2.65, "Zr–Rh": 2.67}, "neighbours": {"Zr1": "2 S at 2.81 and 2.91 Å, 1 Rh at 3.10 Å and 11 Zr at 3.15 to 3.46 Å", "Zr2": "2 Rh at 2.67 Å, 1 S at 2.84 Å and 11 Zr at 3.15 to 3.64 Å", "Zr3": "3 S (1 at 2.65 and 2 at 2.71 Å), 2 Rh at 2.68 Å and 10 Zr at 3.27 to 3.66 Å", "Zr4": "2 S at 2.72 Å, 2 Rh at 2.73 Å and 11 Zr at 3.19 to 3.72 Å", "Zr5": "3 S (1 at 2.67 and 2 at 2.70 Å), 1 Rh at 3.14 Å and 10 Zr at 3.15 to 3.66 Å", "Zr6": "4 S at 2.65 Å, 11 Zr at 3.15 to 3.72 Å and 1 Rh at 3.27 Å", "Rh": "9 Zr (6 at 2.67 to 2.73 and 3 at 3.10 to 3.27 Å)", "S1": "8 Zr at 2.65 to 2.91 Å", "S2": "7 Zr at 2.65 to 2.81 Å"}, "shortest_distances_of_other_pairs_Å": {"Rh–Rh": 3.46}, "lowest_mixture_of_other_formulas": [{"formula": "Zr3RhS", "space_group": "Cmcm", "share_of_atoms": 0.556, "formation_energy_eV_per_atom": -1.116, "structure_is_from": "OQMD"}, {"formula": "Zr9S2", "space_group": "I4_1/amd", "share_of_atoms": 0.244, "formation_energy_eV_per_atom": -0.687, "structure_is_from": "the Materials Project"}, {"formula": "Zr2S", "space_group": "Pnnm", "share_of_atoms": 0.2, "formation_energy_eV_per_atom": -1.25, "structure_is_from": "the Materials Project"}], "energy_above_that_mixture_meV_per_atom": 2}, "structure": {"cell": {"a": 12.909, "b": 15.664, "c": 3.464}, "sites": [["Zr", "4g", 0.0227, 0.104, 0], ["Zr", "4g", 0.0814, 0.5795, 0], ["Zr", "4g", 0.3026, 0.707, 0], ["Zr", "4g", 0.3354, 0.4791, 0], ["Zr", "4g", 0.3778, 0.9111, 0], ["Zr", "4g", 0.4186, 0.2514, 0], ["Rh", "4g", 0.2619, 0.0874, 0], ["S", "4g", 0.0674, 0.2865, 0], ["S", "4g", 0.1864, 0.8462, 0]], "relaxed_in": "r²SCAN", "before_relaxation": {"source": "a guess, made by putting other elements into another crystal's structure, and relaxing or resizing it with learned potentials", "space_group": "Pnnm", "cell": {"a": 12.845, "b": 15.553, "c": 3.506}, "sites": [["Zr", "4g", 0.0217, 0.1051, 0], ["Zr", "4g", 0.0794, 0.5792, 0], ["Zr", "4g", 0.303, 0.7065, 0], ["Zr", "4g", 0.3361, 0.4789, 0], ["Zr", "4g", 0.3767, 0.9095, 0], ["Zr", "4g", 0.4178, 0.2508, 0], ["Rh", "4g", 0.2635, 0.0881, 0], ["S", "4g", 0.0678, 0.2857, 0], ["S", "4g", 0.1852, 0.8465, 0]]}}, "notes_on_the_results": {"notes": ["Through its 1 to 4 S, each Zr shares a face with 0 to 1 Zr, edges with 0 to 7 Zr, and corners with 7 to 15 Zr (Zr–S–Zr 69 to 142°). That count leaves out Rh.", "The formation energy is relative to ω-Zr (lower in r²SCAN than its usual form), fcc Rh and orthorhombic S₈.", "The relaxed crystal is itself among the listed phases, one built by analogy with a form of Zr₆FeS₂.", "No lower state came from starting with parallel or opposed spins."]}, "run_times": {"relaxation_and_ground_state": ["The learned potential PET-MAD, first guess at the structure, which DFT may not use (36 atoms): 15 s on 4 vCPUs (AMD EPYC).", "r²SCAN single point, 16 runs: from 18 s (36 atoms, 90 k-points, light settings) to 3.9 min (72 atoms, 45 k-points, spin-polarised, light settings) on 16 vCPUs (Intel Xeon), summing to 20 min.", "r²SCAN relaxation (36 atoms, 72 k-points, 6 steps): 70 s on 16 vCPUs (Intel Xeon).", "r²SCAN single point with band energies (36 atoms, 99 k-points, bands at 97 k-points): 72 s on 16 vCPUs (Intel Xeon).", "Together these used 6.0 vCPU-hours."]}}